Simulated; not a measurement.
{"formula": "Mg4Ta2O9", "space_group": "P-3c1", "property": "the electronic and static permittivities, Born charges and optical vibrations at Γ", "method": {"name": "the dielectric response, starting from the crystal as relaxed in revPBE+D3", "program": "our DFT code", "run_in": "revPBE+D3", "as_run": ["Our DFT code calculated the response to a field and the vibrations at Γ by perturbation theory in revPBE+D3, for the relaxed crystal. The k-mesh may be coarse for the vibrations. It wasn't refined further, since a small error in their forces would change the static permittivity by under 4%."], "by_quantity": ["birefringence: revPBE+D3, of the electrons alone, at long wavelengths; in size", "refractive index: revPBE+D3, of the electrons alone, at long wavelengths"], "in_general": "Perturbation theory gives the electronic permittivity and, except in most magnets, the Born charges. Where it can't take the ground state's functional, another stands in. Harmonic vibrations give the ions' part. Against measurements, r²SCAN's electronic permittivity was typically 5% off (HSE06's 2%), at worst 31% high or 66% low, and the top frequency 3%. Across 120 crystals, r²SCAN's static permittivity was typically 4% off below 20, and 21% above. Our DFT code gives the electrons' response and force constants. A repeat uses VASP. Our own scripts take slopes where runs give only forces or Berry phases, impose symmetry and sum rules, find the modes, and apply Gonze and Lee's formulas."}, "notes": ["Our DFT code calculated the response to a field and the vibrations at Γ by perturbation theory in revPBE+D3, for the relaxed crystal. The k-mesh may be coarse for the vibrations. It wasn't refined further, since a small error in their forces would change the static permittivity by under 4%."], "structure": {"cell": {"a": 5.17, "c": 14.028}, "sites": [["Mg", "4d", "1/3", "2/3", 0.0171], ["Mg", "4d", "1/3", "2/3", 0.3091], ["Ta", "4c", 0, 0, 0.1425], ["O", "6f", 0.2897, 0, 0.25], ["O", "12g", 0.0279, 0.3472, 0.9154]], "relaxed_in": "revPBE+D3", "starting_structure": "a measured one from the Crystallography Open Database"}, "values": {"electronic_permittivity": 3.79, "static_permittivity": 12.3, "refractive_index": 1.948, "birefringence": 0.021, "lowest_optical_vibration_at_Γ_in_cm⁻¹": 75, "highest_vibration_at_Γ_without_the_longitudinal_shift_in_cm⁻¹": 803, "highest_vibration_at_Γ_with_the_longitudinal_shift_in_cm⁻¹": 803}, "notes_on_the_results": {"notes": ["Electronic permittivity ε∞, with the ions held: 3.82 in the plane of a and b and 3.74 along c, with a mean of 3.79. Well below the gap and above the vibrations, the mean gives a refractive index of 1.948, and the birefringence is 0.021, with the lower index for a field along c.", "Born charges in e, as means over directions: Mg1 +2.49, Mg2 +2.09 (principal values +1.56, +2.36 and +2.36), Ta +5.10, O1 −2.13 (principal values −2.67, −2.35 and −1.37), O2 −2.16 (principal values −3.56, −1.62 and −1.32).", "Static permittivity, with the ions free and the cell held: 11.7 in the plane of a and b and 13.6 along c, with a mean of 12.3. Of the 8.53 that the ions add to the mean, 2.02 comes from the vibration at 282 cm⁻¹ (kinetic energy 77% O and 16% Mg), 1.24 from that at 295 cm⁻¹ (61% O and 38% Mg) and 0.88 from that at 379 cm⁻¹ (78% O and 22% Mg). The lowest vibration that adds 0.1 or more is at 212 cm⁻¹ (55% O, 31% Mg and 14% Ta), and adds 0.12. The polar vibrations' mean frequency, weighted by what each adds and taken over inverse squares, is 336 cm⁻¹. That leaves out those under 187 cm⁻¹, which together add only 0.09.", "Optical vibrations at Γ, without the longitudinal shift, run from 75 to 803 cm⁻¹, and number 87. The lowest one's kinetic energy is 71% Ta, 16% O and 13% Mg, and the highest one's 97% O. With the field that a long polar wave brings, the polar vibrations reach 794 cm⁻¹ at most, so the highest frequency is still the 803 of one that isn't polar."]}, "run_times": {"this_calculation": ["Our DFT code, revPBE+D3 DFPT Γ-point phonons, permittivity and Born charges with their ground state (30 atoms, 36 k-points, 36-point k-mesh for the field's response in a reduced basis): 2.7 min on 16 vCPUs (AMD EPYC)."]}}